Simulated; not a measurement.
{"step": "CHC(O)CHCC* → CHCCHCC* + O*", "face": "RuAl(110)", "about": "Part of a network of reactions for the thermal atomic layer deposition of RuAl on itself. The slab was cut from the crystal at rev-vdW-DF2's lattice (a = 2.993 Å), and is 6.3 Å thick, with its lowest 50% of atoms held and Al and Ru outermost. In rev-vdW-DF2 its surface energy is 42% above that of the lowest face that was tried, (100), at chemical potentials midway between those of the film's equilibria with its two neighbouring solids. In rev-vdW-DF2's tests of this slab with Cl, CO and an adatom, a finer k-mesh than the energies' moved an energy of adsorption by up to 0.007 eV (0.4%), a wider cell (where the site was the same) by 0.01 eV (0.6%), and more held layers by 0.05 eV (2.7%), where the percentages are of those energies' mean size. The clean slab has no moment in rev-vdW-DF2, but r²SCAN+rVV10 has a magnetic state that is 1 meV an atom lower, which isn't used.", "method": "Plane-wave PAW DFT in our DFT code. rev-vdW-DF2 made the structures and vibrations, from starts that learned potentials proposed, and r²SCAN+rVV10, optB88-vdW and RPBE are single points on those structures. optB88-vdW is close kin to rev-vdW-DF2, so their agreement shows little, and RPBE has no dispersion, so it binds large fragments too weakly. A star marks what is adsorbed. Each fragment is alone in its cell on a clean face, where a film that grows is crowded and rough. Energies are electronic, with no zero-point energy unless they say so. The slab is Al32Ru32, with its lowest 32 atoms held, in a cell of 1.01 nm² by 22.5 Å, with a dipole correction. Its k-mesh is 2×2 shifted for structures and 3×3 for energies, which are extrapolated from a Gaussian smearing of 0.2 eV. Each energy had a search for lower electronic states. rev-vdW-DF2's also tested for a magnet, and the other methods have spin only where it found one. Wavenumbers are with the slab held still, so by the reduced mass the stretch of a bond to one of its atoms is too low, by up to about half where that atom is much the lighter. Reactants and products are each at their lowest found, and apart, from runs that aren't among those timed here. Atoms count as bonded within 1.22 times the sum of their covalent radii plus 0.1 Å, and hollows of different stacking aren't told apart.", "search": "The learned potential PET-MAD began 18 scans and 40 guesses with the bonds half made, and refined the lowest, which it also tried at 24 other places. Another learned potential climbed from 32 copies of the lowest tops. DFT tried 1 of the lowest paths, and a lower one may exist. Moves between sites and conformers are taken to be faster than the step. One calculator jumped between all these structures, which is the likely cause of any warning on its trajectory's energy.", "known_errors": ["Against 15 barriers of small molecules on Ru, Rh, Ir and NiAl, derived from measurements (three are those of functionals that match molecular beams, one of them RPBE), the mean absolute error was 0.41 eV (46% of the mean size) in rev-vdW-DF2, 0.50 (55%) in r²SCAN+rVV10, 0.35 (39%) in optB88-vdW and 0.16 (18%) in RPBE. On average rev-vdW-DF2 put the 7 from the gas 0.56 eV (77%) too low, the 5 splittings on the surface 0.29 eV (31%) too low and the 3 recombinations 0.28 eV (22%) too high. In rev-vdW-DF2, 29 differences between them of over 0.2 eV (0.87 on average) were 58% off, and 86% had the right sign. So rev-vdW-DF2 missed our pass mark (0.2 eV and 25%, with differences under 50% off and 85% right in sign). RPBE met it. Trends between faces are barely tested. No measured case had a halogen, a precursor or a large ligand, or was on Mo or a silicide.", "A random 162 steps were searched again on PET-MAD alone, about three times as hard and from another seed. In rev-vdW-DF2 its top was over 0.1 eV lower (about 14% of a typical barrier) in 24, and that much higher in 11. Only 10 of the lower ones were converged saddles that lead to the products, and those were at most 0.5 eV lower.", "As a test of the program alone, VASP made r²SCAN+rVV10 single points on the same structures for 1099 steps of smaller fragments without spin. Its barriers differed from our DFT code's by a mean 0.004 eV (0.6% of their mean size), and by at most 0.03."], "outcome": "The top is a saddle that was converged on DFT's forces, with a negative curvature along its mode. DFT relaxations from its two sides gave the structures before and after it. Those could stop at 0.05 eV/Å, so either may be a shelf and no true minimum.", "top_above_the_reactants_eV": {"rev-vdW-DF2": 0.69, "r²SCAN+rVV10": 0.82, "optB88-vdW": 0.67, "RPBE": 0.7, "range": "0.15 eV, 21% of their mean size (0.15 eV without RPBE)"}, "reaction_energy_eV": {"rev-vdW-DF2": -0.95, "r²SCAN+rVV10": -1.04, "optB88-vdW": -0.96, "RPBE": -0.88, "range": "0.16 eV, 17% of their mean size (0.09 eV without RPBE)", "signs": "agree"}, "rates": {"about": "By transition-state theory, at kT/h over the highest in free energy of the top and the two sides, with no tunnelling, diffusion or count of equivalent paths. Where two fragments meet, a constant is per site, and is to be multiplied by both coverages. The adsorbate's atoms vibrate harmonically on a rigid slab, with imaginary modes and those under 50 cm⁻¹ raised to that, which understates the entropy of what is loosely bound.", "°C": [200, 300, 400], "forward": {"rev-vdW-DF2_zero_point_change_to_the_top_eV": -0.07, "rev-vdW-DF2_prefactor_over_the_top_at_300_°C_per_s": "1.4e+13", "log10_rate_constant_per_s": {"rev-vdW-DF2": [6.5, 7.8, 8.6], "r²SCAN+rVV10": [5.2, 6.6, 7.7], "optB88-vdW": [6.8, 7.9, 8.8], "RPBE": [6.4, 7.6, 8.5], "range": [1.6, 1.3, 1.1], "range_without_RPBE": [1.6, 1.3, 1.1]}}, "backward": {"rev-vdW-DF2_zero_point_change_to_the_top_eV": -0.03, "rev-vdW-DF2_prefactor_over_the_top_at_300_°C_per_s": "1.0e+13", "log10_rate_constant_per_s": {"rev-vdW-DF2": [-4.2, -1.1, 1.0], "r²SCAN+rVV10": [-6.5, -3.0, -0.6], "optB88-vdW": [-4.1, -1.1, 1.1], "RPBE": [-3.5, -0.6, 1.5], "range": [3.0, 2.4, 2.1], "range_without_RPBE": [2.4, 1.9, 1.7]}}}, "in_rev-vdW-DF2": {"apart": {"CHC(O)CHCC*": "C to 1 Al and 2 Ru (×2); C to 1 Al and 1 Ru (×2); C to 1 Ru; O to 1 Al and 1 Ru", "CHCCHCC*": "C to 1 Al and 2 Ru (×3); C to 1 Al and 1 Ru; C to 1 Ru", "O*": "O to 1 Al and 2 Ru"}, "along_the_path": {"before": {"eV_against_the_top_on_the_structures_mesh": -0.69, "parting_C5–O8_Å": 1.39, "bonded": "C to 1 Al and 2 Ru (×2); C to 1 Al and 1 Ru (×2); C to 1 Ru; O to 1 Al and 1 Ru"}, "top": {"eV_against_the_top_on_the_structures_mesh": 0.0, "parting_C5–O8_Å": 1.85, "bonded": "C to 1 Al and 2 Ru (×2); C to 1 Al and 1 Ru (×2); C to 1 Ru; O to 2 Al and 1 Ru"}, "after": {"eV_against_the_top_on_the_structures_mesh": -1.01, "parting_C5–O8_Å": 2.84, "bonded": "C to 1 Al and 2 Ru (×3); C to 2 Al and 1 Ru; C to 1 Ru; O to 2 Al and 1 Ru"}}, "at_the_top": {"bonds_to_the_slab_Å": {"C1–Ru(s)": [1.98, 2.09], "C1–Al(s)": [2.16], "C2–Ru(s)": [2.12], "C2–Al(s)": [2.27], "C3–Ru(s)": [2.39], "C5–Ru(s)": [2.03], "C5–Al(s)": [2.4], "C6–Ru(s)": [2.09, 2.21], "C6–Al(s)": [2.31], "O8–Al(s)": [1.82, 2.11], "O8–Ru(s)": [2.28]}, "own_bonds_Å": {"C1–C2": 1.36, "C2–C3": 1.45, "C3–H4": 1.1, "C3–C5": 1.43, "C5–C6": 1.4, "C6–H7": 1.1}, "bader_charge_e": -2.83, "bader_charges_e": {"C1": -0.64, "C2": -0.44, "C3": -0.04, "H4": 0.08, "C5": -0.14, "C6": -0.47, "H7": 0.07, "O8": -1.25}, "work_function_eV": {"clean": 4.91, "with_it": 4.71}, "d_band_centre_of_the_bonded_atoms_when_clean_eV": -0.83, "largest_move_of_a_slab_atom_Å": 0.24, "wavenumbers_cm-1": "453i 200 235 265 323 345 368 415 460 474 477 503 534 590 691 770 911 1016 1030 1211 1398 1432 2991 3017", "structure_Å": "C1 0.00 0.00 1.33; C2 0.05 1.34 1.57; C3 -0.84 2.37 2.05; H4 -1.55 2.11 2.84; C5 -0.72 3.75 1.67; C6 -1.51 4.90 1.59; H7 -2.07 5.32 2.44; O8 0.99 4.34 1.27; Al(s) -1.36 0.82 -0.14; Ru(s) 1.44 0.81 0.05; Ru(s) -0.33 -1.54 0.14; Ru(s) -1.97 3.29 0.14; Al(s) 0.76 3.19 -0.13; Al(s) -2.94 5.76 -0.01; Ru(s) -0.35 5.75 0.07; Al(s) 2.28 5.56 0.12"}}, "run_times": ["a search for a fragment's poses with the learned potential PET-MAD (72 atoms): 468 s on 16 vCPUs (Intel Xeon).", "a search for a step's saddles with the learned potential PET-MAD (72 atoms): 271 s on 16 vCPUs (Intel Xeon).", "rev-vdW-DF2 search for a saddle and its ends in our DFT code, with the learned potential PET-MAD choosing the steps (72 atoms): 258 s on 16 vCPUs (AMD EPYC).", "rev-vdW-DF2 relaxation of a slab in our DFT code (64 atoms): 22 s on 16 vCPUs (AMD EPYC).", "rev-vdW-DF2 single point on a slab in our DFT code, with a search for lower electronic states, 3 runs (64 to 72 atoms): 40 to 566 s each on 16 vCPUs (Intel Xeon).", "r²SCAN+rVV10 single point on a slab in our DFT code, with a search for lower electronic states, 2 runs (64 to 72 atoms): 60 to 76 s each on 16 vCPUs (AMD EPYC).", "optB88-vdW single point on a slab in our DFT code, with a search for lower electronic states, 2 runs (64 to 72 atoms): 61 to 115 s each on 16 vCPUs (Intel Xeon).", "RPBE single point on a slab in our DFT code, with a search for lower electronic states, 2 runs (64 to 72 atoms): 22 to 41 s each on 16 vCPUs (Intel Xeon).", "searches for saddles and their ends with a learned potential, and not DFT (72 atoms): 5 s on one shared H100.", "rev-vdW-DF2 force constants of an adsorbate by finite differences in our DFT code, 2 runs (72 atoms): 234 to 832 s each on 16 vCPUs (AMD EPYC, Intel Xeon)."]}